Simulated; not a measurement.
{"molecule": "PtF3", "what": "The cross section and rate for the ionisation of platinum trifluoride by electrons, with its polarisability, in the gas", "formula": "F3Pt", "about": "Each species is calculated as one molecule in vacuum, in its lowest form found. Molecules are chosen to fill series, and some have never been made.", "series": ["The ions of MF3, in the gas", "The ions of PtX3, in the gas", "The ions of PtFₙ, in the gas"], "method": {"structure": "The lowest form found of the neutral, a doublet, from starts that the learned potential OrbMol-v2 proposed. It was relaxed in ωB97X-D3(BJ), in PySCF.", "cross_section": "The binary-encounter-Bethe (BEB) model of Kim and Rudd (Phys. Rev. A 50, 3954), a formula with no fitted constant, on the binding and kinetic energies of Hartree–Fock orbitals from PySCF 2.15.1. Those are in def2-TZVP. The level with the largest share (100%) of the orbital that ωB97X-D3(BJ)'s ion lacks is moved to ωB97M-V's vertical ionisation energy, as is any that lies above that, and the others keep Hartree–Fock's energies, which are often too deep. The rates depend strongly on those levels, so they're rougher than the peak. It's the total over all the ions that a collision gives, but leaves out excitation followed by autoionisation. Orbitals of like energies are listed together. Atoms beyond Ne have that basis uncontracted, and SBKJC core potentials, after Huo and Kim (Chem. Phys. Lett. 319, 576). Ionisation from those cores is left out.", "on_G₀W₀'s_levels": "The same sum, on ωB97X-D3(BJ)'s orbitals in that basis, with their binding energies from PySCF's G₀W₀ (density-fitted, by analytic continuation), and with no level moved. Each estimates a band of the photoelectron spectrum, without spin–orbit coupling, though beyond about 20 eV a real band often breaks up into satellites. Levels that DFT puts deeper than 40 eV only keep DFT's energies, and are marked so. A level's make-up is Löwdin's, in the free atoms' orbitals. Each spin has levels of its own, which only roughly stand for the ion's multiplets.", "dipole_and_polarisability": "ωB97M-V without its VV10 term, in PySCF, with all electrons in x2c-TZVPPall and diffuse functions. The polarisability is the electronic part alone, from the dipole in small static fields."}, "checks_against_measurements": ["On 1 measured peak cross section of a transition metal's compound, BEB on Hartree–Fock's levels is off by 0.30 Å² (2.0%), but that is too few to judge. BEB on G₀W₀'s levels is off by 9.7%.", "The rates, and the cross sections away from the peak, aren't checked.", "On 23 measured first photoelectron bands of transition metals' compounds (mostly closed shells), G₀W₀ is off by a mean of 0.25 eV (2.6%) and at most 0.7 eV, which passes the limit of 5% that was set beforehand. Their deeper levels aren't checked.", "On 16 measured polarisabilities (of hydrides, halides, three metallocenes and OsO4), ωB97M-V is off by a mean of 0.31 Å³ (3.6%), which passes the limit of 6% that was set beforehand, as do its trends. It had no case like this one, so this counts as unchecked."], "vertical_ionisation_energy_eV": {"ωB97M-V": 12.05, "PBE0-D3(BJ)": 11.79, "r²SCAN-D4": 11.36, "B2GP-PLYP-D3(BJ)": 11.82, "CCSD(T)": 11.88}, "Hartree–Fock_orbitals_[binding_eV,kinetic_eV,electrons]": [[14.3, 88.9, 1, "moved to the ionisation energy"], [14.7, 63.0, 1], [14.8, 89.8, 1], [15.0, 80.7, 1], [15.1, 64.3, 1], [15.5, 86.3, 2], [16.7, 78.6, 1], [16.9, 88.2, 2], [17.5, 74.6, 1], [17.6, 83.8, 3], [18.0, 83.3, 2], [18.5, 74.5, 3], [18.9, 71.6, 1], [20.6, 68.0, 3], [20.7, 75.8, 2], [42.2, 106.0, 5], [42.9, 103.5, 1], [75.1, 64.5, 3], [77.3, 64.3, 3], [126.4, 49.2, 2], [715.4, 1013.5, 6]], "BEB_cross_section_Å²": {"15 eV": 0.0717, "20 eV": 0.873, "30 eV": 3.17, "50 eV": 5.65, "70 eV": 6.7, "100 eV": 7.22, "200 eV": 6.69, "500 eV": 4.46, "1000 eV": 2.85}, "its_peak": {"eV": 114, "Å²": 7.26}, "BEB_rate_coefficient_for_Maxwellian_electrons_m³_per_s": {"kT = 2 eV": {"value": 2e-17, "with_the_methods'_highest_and_lowest_ionisation_energies": [2e-17, 2.4e-17]}, "kT = 3 eV": {"value": 3.2e-16, "with_the_methods'_highest_and_lowest_ionisation_energies": [3.2e-16, 3.4e-16]}, "kT = 5 eV": {"value": 3.6e-15, "with_the_methods'_highest_and_lowest_ionisation_energies": [3.6e-15, 3.8e-15]}, "kT = 10 eV": {"value": 3e-14, "with_the_methods'_highest_and_lowest_ionisation_energies": [3e-14, 3e-14]}}, "on_G₀W₀'s_levels": {"G₀W₀_levels_[binding_eV,kinetic_eV,electrons,make-up]": [[11.8, 89.4, 1, "50% Pt 5d, 49% F 2p"], [12.1, 89.9, 1, "51% F 2p, 48% Pt 5d"], [12.6, 59.7, 1, "71% Pt 5d"], [12.6, 85.5, 2, "53% Pt 5d, 46% F 2p"], [12.8, 82.6, 1, "52% Pt 5d, 47% F 2p"], [13.0, 60.5, 1, "68% Pt 5d"], [14.5, 80.2, 1, "96% F 2p"], [14.6, 90.3, 2, "100% F 2p"], [15.5, 84.7, 3, "98% F 2p"], [15.7, 85.8, 2, "97% F 2p"], [15.8, 71.5, 3, "62% F 2p, 38% Pt 5d"], [16.7, 77.4, 2, "68% F 2p, 26% Pt 5d"], [17.2, 67.7, 2, "50% F 2p, 49% Pt 5d"], [17.5, 66.2, 1, "51% Pt 5d, 49% F 2p"], [18.4, 78.1, 2, "66% F 2p, 26% Pt 5d"], [36.2, 107.4, 5, "94% F 2s"], [37.0, 104.4, 1, "87% F 2s"], [67.1, 64.7, 5, "99% Pt 5p", "DFT's"], [68.4, 64.6, 1, "99% Pt 5p", "DFT's"], [113.3, 50.3, 2, "99% Pt 5s", "DFT's"], [674.1, 1012.9, 6, "100% F 1s", "DFT's"]], "BEB_cross_section_Å²": {"12 eV": 0.00471, "15 eV": 0.405, "20 eV": 2.0, "30 eV": 4.83, "50 eV": 7.63, "70 eV": 8.7, "100 eV": 9.14, "200 eV": 8.21, "500 eV": 5.36, "1000 eV": 3.39}, "its_peak": {"eV": 104, "Å²": 9.15}, "BEB_rate_coefficient_for_Maxwellian_electrons_m³_per_s": {"kT = 2 eV": 6.2e-17, "kT = 3 eV": 7.7e-16, "kT = 5 eV": 7e-15, "kT = 10 eV": 4.6e-14}, "agreement": "Its first level, at 11.78 eV, is 2% below ωB97M-V's vertical ionisation energy without its spin–orbit shift. Its peak is 26% above that on Hartree–Fock's levels, and its rate at kT = 3 eV is 143% above theirs."}, "in_ωB97M-V": {"dipole_moment_D": 2.89, "mean_polarisability_Å³": 5.65}, "atoms_in_ωB97X-D3(BJ)_Å": "Pt 0.000 0.000 0.000; F -1.301 -0.712 -1.146; F -1.179 0.059 1.434; F 1.285 -0.001 -1.341", "run_times": ["ωB97X-D3(BJ) relaxations of a neutral species, with its vibrations, and its single points in four functionals and with spin–orbit coupling, and its ions at that structure, its Hartree–Fock orbitals and its dipole in small fields, in PySCF (4 atoms): 573 s on 4 vCPUs (AMD EPYC).", "ωB97X-D3(BJ) single points of a neutral and its cation, with the neutral's Hartree–Fock orbitals and G0W0 levels, in PySCF (4 atoms): 38 s on 4 vCPUs (AMD EPYC)."]}